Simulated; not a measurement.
{"formula": "BaGe2", "space_group": "I4_1/amd", "property": "relaxed structure and ground state", "method": {"name": "PBE", "program": "VASP 6.6.1", "in_general": "The crystal is relaxed with density functional theory in VASP, a plane-wave PAW code, using PBE, a GGA functional, with spin. DFT starts from a learned potential's guess (PET-MAD or PET-OMat) where that lies near the starting structure, and from the starting structure too where the guess goes far. A few collinear magnetic orders are tried wherever a moment survives, and the relaxation keeps the starting symmetry unless such an order lowers it. All this is at 0 K, for perfectly ordered crystals, without zero-point energy, spin–orbit coupling, a Hubbard U or long-range dispersion forces. VASP gives the energies, forces and stresses, and our own optimiser moves the atoms and the cell, with the stress corrected for the finite cutoff."}, "values": {"volume_Å3_per_atom": 28.7, "density_g_per_cm3": 5.45, "formation_energy_eV_per_atom": -0.522, "band_gap_eV": 0.0, "magnetic_order": "none"}, "structure": {"origin_choice": 2, "cell": {"a": 4.812, "c": 14.876}, "sites": [["Ba", "4a", 0, 0.75, 0.125], ["Ge", "8e", 0, 0.25, 0.2915]], "relaxed_in": "PBE", "starting_structure": "a measured one from the Crystallography Open Database", "before_relaxation": {"space_group": "I4_1/amd", "origin_choice": 2, "cell": {"a": 4.769, "c": 14.737}, "sites": [["Ba", "4a", 0, 0.75, 0.125], ["Ge", "8e", 0, 0.25, 0.2918]]}}, "measured": ["Measured at an unlisted temperature: a = 4.769 Å and c = 14.737 Å (Zeitschrift für Naturforschung B 35, 397, 1980; COD 7221343). That crystal was made under high pressure. The relaxed volume is 2.8% larger. In the measured cell, the relaxed fractional coordinates put every atom within 0.01 Å of its measured place."], "notes_on_the_results": {"notes": ["Relaxed BaGe₂: space group I4_1/amd, 6 atoms in the primitive cell, 28.70 Å³ per atom, 5.45 g/cm³", "Neighbours: Ba has 12 Ge (4 at 3.45 and 8 at 3.62 Å). Ge has 3 Ge (1 at 2.48 and 2 at 2.70 Å) and 6 Ba (2 at 3.45 and 4 at 3.62 Å).", "Formation energy: −0.522 eV per atom, from bcc Ba (space group Im-3m) and Ge (space group Fd-3m).", "Magnetism: no moments survive from a start with parallel spins.", "Band gap (PBE): none, so it is a metal. The density of states at the Fermi level, averaged over about 0.1 eV, is 0.42 per eV per atom."]}, "run_times": {"this_calculation": ["VASP, PBE single point, 2 runs (6 atoms): 31 s (32 k-points, spin-polarised, light settings) and 35 s (256 k-points) on 16 vCPUs (AMD EPYC).", "The learned potential PET-OMat, finite-difference Hessian to precondition DFT's relaxation (6 atoms): 8 s on 4 vCPUs (Intel Xeon).", "VASP, PBE relaxation (6 atoms, 147 k-points, 2 steps): 45 s on 16 vCPUs (Intel Xeon).", "VASP, PBE single point with band energies (6 atoms, 256 k-points, bands at 87 k-points): 65 s on 16 vCPUs (AMD EPYC).", "Together these used 47 vCPU-minutes."]}}